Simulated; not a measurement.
{"formula": "Na2ErYSe4", "space_group": "P2/m", "property": "band gap", "method": {"name": "HSE06, without phonons or spin–orbit coupling", "program": "our DFT code", "known_error": "In our tests on six semiconductors with 4f electrons in the core, HSE06's gap was narrower than the measured one, mostly an edge of absorption, by 0.35 eV on average and by up to 0.6."}, "notes": ["Real 4f levels can lie within the gap, and absorb light below it.", "Coordinates of k are in the reciprocal axes of the conventional cell.", "The remaining notes are on the crystal's structure and ground state.", "Er is calculated as trivalent, with its 4f electrons held in the core, so their moment and levels are left out. Its PAW file is pslibrary's, regenerated with an added f projector that was set by agreement with VASP."], "values": {"band_gap_eV": 2.66, "gap_type": "direct", "valence_top_at": "Γ", "conduction_bottom_at": "Γ", "least_direct_gap_eV": 2.66}, "structure": {"cell": {"a": 7.085, "b": 4.09, "c": 7.258, "beta": 108.98}, "sites": [["Na", "1a", 0, 0, 0], ["Na", "1e", 0.5, 0.5, 0], ["Er", "1f", 0, 0.5, 0.5], ["Y", "1g", 0.5, 0, 0.5], ["Se", "2m", 0.2413, 0, 0.7313], ["Se", "2n", 0.2533, 0.5, 0.2674]], "relaxed_in": "r²SCAN+rVV10", "starting_structure": "a calculated one from the Alexandria database"}, "ground_state": {"method": "r²SCAN+rVV10", "program": "our DFT code", "energy_above_hull_meV_per_atom": 0, "band_gap_eV": 2.21, "magnetic_order_without_4f_moments": "none"}, "notes_on_the_results": {"notes": ["The conduction bands are as low at the zone-boundary point k = (0.5, 0.5, −0.5), to within 0.01 eV."]}, "run_times": {"this_property": ["Our DFT code, HSE06 single point with band energies (8 atoms, 54 k-points, bands at 3 k-points): 94 s on 16 vCPUs (Intel Xeon)."]}}